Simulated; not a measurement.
{"formula": "Hf3Pd4Bi2Sb2", "space_group": "I-42m", "property": "effective masses", "method": {"name": "r²SCAN without spin–orbit coupling or phonons, as the bare bands' conductivity masses, averaged over each edge's carriers at 300 K", "program": "The DFT code and BoltzTraP2 26.3.1", "known_error": "In our tests against HSE06 with spin–orbit coupling, r²SCAN's mean masses were 8% off for the electrons of 12 semiconductors and 13% off for the holes of nine, which were mostly too light."}, "notes": ["A carrier's mass is the harmonic mean over directions.", "The distance to the next band is the least at one k-point, among the states within 0.1 eV of the edge.", "Coordinates of k are in the reciprocal axes of the conventional cell.", "The remaining notes are on the crystal's structure and ground state.", "Without spin–orbit coupling, the gap in r²SCAN of a compound of Pb, Bi or Po can be far wider than the real one, as it is in PbTe and Bi₂Te₃."], "structure": {"cell": {"a": 6.366, "c": 12.676}, "sites": [["Hf", "2a", 0, 0, 0], ["Hf", "4d", 0, 0.5, 0.25], ["Pd", "8i", 0.2375, 0.2375, 0.1334], ["Bi", "4c", 0, 0.5, 0], ["Sb", "4e", 0, 0, 0.2608]], "relaxed_in": "r²SCAN", "starting_structure": "a calculated one from the Open Quantum Materials Database"}, "values": {"electron_mass_mₑ": 0.25, "electron_masses_by_direction_mₑ": {"in the ab plane": 0.19, "along c": 0.91}, "electron_density_of_states_mass_mₑ": 0.3, "effective_density_of_conduction_states_at_300_K_per_cm3": 4.2e+18, "conduction_bottom_at": "zone-boundary point k = (0, 0, 1)", "distance_to_the_next_conduction_band_eV": 0.31, "hole_mass_mₑ": 0.51, "hole_masses_by_direction_mₑ": {"in the ab plane": 0.35, "along c": 8.0}, "hole_density_of_states_mass_mₑ": 1.6, "effective_density_of_valence_states_at_300_K_per_cm3": 4.9e+19, "valence_top_at": "zone-boundary point k = (0.5, 0.5, 0)", "distance_to_the_next_valence_band_eV": 0.0}, "ground_state": {"method": "r²SCAN", "program": "dft", "energy_above_hull_meV_per_atom": 0, "magnetic_order": "none"}, "run_times": {"this_property": ["r²SCAN single point with band energies (11 atoms, 5×5×5 k-mesh, bands at 27 k-points): 27 s on 4 vCPUs (AMD EPYC).", "r²SCAN single point with band energies, 5 runs (11 atoms, 5×5×5 k-mesh): from 27 s (bands at 158 k-points) to 49 s (bands at 320 k-points) on 16 vCPUs (AMD EPYC), summing to 3.1 min.", "BoltzTraP2, band interpolation and Boltzmann transport (11 atoms, 6 bands, 646 irreducible k-points): 12 s on 4 vCPUs (Intel Xeon).", "Together these used 52 vCPU-minutes."]}}